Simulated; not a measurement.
{"property": "core-level binding energies and their shifts (XPS)", "surface": "bare 4H-SiC(11-20)", "species": "BCl3 (boron trichloride), after a reaction on the surface. It is split into BCl2 (bonded to the surface's C and Si) and Cl (bonded to the surface's Si). Within the adsorbate 1 B–Cl bond opened.", "structure_from": "r²SCAN+rVV10 in our DFT code relaxed it, after a search with a learned potential. That search was for the whole adsorbate and met this product on the way, so other products may lie lower, and the barrier to it wasn't calculated. In that functional it lies at -3.41 eV from the clean slab and the free adsorbate.", "series": ["Core levels of the products of the adsorption of BCl3 on the bare nonpolar faces of hexagonal semiconductors, changing the compound"], "slab": "The slab was cut from the bulk crystal, with 7 atomic layers and a bare, relaxed back. The lowest 3 are held. The best arrangements from annealing with the learned potential PET-MAD-S were at most 0.01 eV lower in DFT. Here its cell has 56 Si, 56 C, B and 3 Cl in all, on 1.07 nm², which makes 0.93 of the added species per nm².", "definition": "A binding energy is the energy that takes one electron out of that atom's core shell, with the other electrons relaxed and the nuclei held, as in the main line of an X-ray photoelectron spectrum (XPS). It counts from the clean face's vacuum level, with the substrate's own lines held where they are on the clean face, as spectra are aligned in practice. A measured spectrum counts from the sample's Fermi level, and so lies several eV lower, so it's the distances between the lines here, the substrate's included, that compare with one. A shift is this line less the other, so that a positive one is a higher binding energy. Its initial-state part is the change in the depth of the shell's Kohn–Sham level without a hole, and its final-state part is the rest, which is negative where the hole is better screened. Satellites, multiplets and vibrations are left out.", "method": "Plane-wave PAW DFT in VASP 6.6.1, in r²SCAN, HSE06 and PBEsol, all on that one structure, with a cutoff of 450 eV, real-space projectors, Gaussian smearing of 0.05 eV, a shifted 2×2 mesh, and the Coulomb kernel cut off across the vacuum. The PAW files are Si_GW, C, B and Cl_GW. Each energy is the difference of two self-consistent total energies, with and without the hole (ΔSCF). The hole is spherical and has no spin, and the rest of the core is frozen. The runs have no spin. The electron leaves the slab. Our own classical correction turns the thin slab, with a hole in every cell, into a thick solid with one hole. It treats the hole as a charge in a layered dielectric (after Komsa and Pasquarello, Phys. Rev. Lett. 110, 095505, 2013), whose permittivity is the slab's own answer to a field in r²SCAN. With a hole the bands' fillings are held, with few or no empty bands, so VASP's warnings of too few bands and of their order are expected. The energy is minimised until a step gains under 3 meV, or for at most 16 steps (twice, if those still gain over 30), in PBEsol from the ground state's orbitals, and then in each other functional from the last one's. That aims at the state which grows out of the ground state, though where the hole pulls an empty level down, electrons can drift into it. HSE06 took one point of that mesh, plus r²SCAN's change from there to the whole mesh. Charges are Bader's, from critic2, and count the hole's own. They're only a rough guide to a shift, since a hole makes its atom's basin swell, and the border between two atoms of one element moves easily. So a species' gain of Bader electrons overstates what the hole draws from the slab, most of all where its atom is bonded to the surface. A bond here is a distance within about 0.4 Å of the sum of two covalent radii.", "scale": "The calculation gives only differences, so each functional is made to match one measured line of each element, which no shift depends on: B 1s at 199.98 eV in BCl3 gas (as given by Beach, 1985); Cl 2p3/2 at 207.39 eV in HCl gas (as given by Beach, 1985); Si 2p3/2 at 107.1 eV in SiH4 gas (our estimate from the 107.3 eV that Ozaki et al., 2016 give for Si 2p, which we take for the doublet's centre); C 1s at 290.84 eV in CH4 gas (as given by Wang and Chong, 2025).", "known_errors": "Our lab check was on bare and ended faces of Si, Ge, diamond and SiC, small organic molecules on Si and Ge, and bare III–V faces. r²SCAN missed 31 measured shifts between two lines of one element in one sample by 0.12 eV on average, or 25% of their mean size (HSE06 by 0.12 eV and PBEsol by 0.14 eV), and by 0.6 at most, and had the right sign in 24 of the 25 of 0.2 eV or more. It missed 6 distances between lines of unlike elements by 0.17 eV on average, or 0.06% (HSE06 by 0.16 eV and PBEsol by 0.24 eV), and by 0.3 at most. In a change of those from one species or surface to another it missed by 0.23 eV, or 25% of the changes' mean size. That met our own marks. It had no case like this one, with such a species on this sort of substrate, so these values' errors may be larger. On the molecules by which we chose the PAW files, r²SCAN's shifts differed on average from those of all-electron PySCF, whose whole core relaxes, by 0.10 eV for B (3%; 5 molecules; 0.12 eV in the final-state part alone), 0.09 eV for Cl (3%; 7 molecules; 0.03 eV in the final-state part alone), 0.18 eV for Si (7%; 6 molecules; 0.11 eV in the final-state part alone) and 0.05 eV for C (1%; 10 molecules; 0.03 eV in the final-state part alone). In tests on a few insulators and semiconductors, a line moved by 0.03 eV on average and 0.16 at most with the holes twice as far apart, at the same coverage (21 holes, in PBEsol); by 0.03 eV on average and 0.10 at most with a thicker slab (9 holes, in PBEsol); by 0.01 eV on average and 0.08 at most with a finer k-mesh (15 holes, in PBEsol); by 0.03 eV on average and 0.13 at most with a cutoff of 600 eV and exact projectors (9 holes, in r²SCAN). Between our thin slabs of one compound, the distance of the substrate's own lines from each other varies by up to about 0.4 eV (0.7 in SrTiO₃). No shift of a surface species from a free molecule was checked against measurements, and such a one also has the error of the face's vacuum level. The lines are for this coverage, and include the field of the species in the other cells. In three PBEsol tests outside metals, a quarter of the coverage moved a line by 0.14 to 0.37 eV, or 14 to 27% of the species' change to the vacuum level. A line also depends on its structure: bonds 0.02 Å shorter moved one molecule's Hf 4f by 0.22 eV.", "substrate": {"about": "Its own lines are of a hole on one atom near the clean slab's middle, which is only 5 Å under its outermost atoms, moved by their initial-state shifts to the mean of that element's atoms there.", "binding_energy_eV": {"Si 2p3/2": {"r²SCAN": 105.53, "HSE06": 105.56, "PBEsol": 105.57}, "C 1s": {"r²SCAN": 287.81, "HSE06": 287.9, "PBEsol": 288.1}}, "standard_deviation_of_those_atoms'_levels_in_r²SCAN_eV": {"Si": 0.1, "C": 0.08}, "electronic_permittivity_in_the_slab's_middle_in_r²SCAN": 7.4, "change_of_the_vacuum_level_from_the_clean_face's_in_r²SCAN_eV": -0.27}, "lines": [{"line": "B 1s", "atom": "B1", "which_is": "B in BCl2, bonded to 2 Cl, and to C of the surface", "atoms_like_it_with_itself": 1, "bond_lengths_ang": {"Cl": [1.75, 1.84], "surface C": [1.52]}, "height_over_the_clean_face's_outermost_heavy_atom_ang": 1.2, "doubt": "Its energy was slow to settle, probably as electrons drifted into a level that the hole pulls down. So every functional's value may include some or all of that transfer, and a measured line may be split, or lie higher. ", "binding_energy_eV": {"r²SCAN": 196.98, "HSE06": 197.23, "PBEsol": 196.96}, "shifts": [{"from": "free BCl3's B bonded to 3 Cl", "eV": {"r²SCAN": -3.0, "HSE06": -2.75, "PBEsol": -3.02}, "initial-state_part_in_r²SCAN_eV": 0.02, "final-state_part_in_r²SCAN_eV": -3.02}], "in_r²SCAN": {"bader_charge_without_and_with_the_hole_e": [1.97, 0.32], "species'_gain_of_bader_electrons_with_the_hole": 1.54, "correction_for_the_hole's_images_already_included_eV": 2.73}}, {"line": "Cl 2p3/2", "atom": "Cl2", "which_is": "Cl in BCl2, bonded to B, and to Si of the surface", "atoms_like_it_with_itself": 1, "bond_lengths_ang": {"B": [1.84], "surface Si": [2.33]}, "height_over_the_clean_face's_outermost_heavy_atom_ang": 1.8, "binding_energy_eV": {"r²SCAN": 206.29, "HSE06": 206.3, "PBEsol": 206.21}, "shifts": [{"from": "free BCl3's Cl bonded to B", "eV": {"r²SCAN": -0.58, "HSE06": -0.59, "PBEsol": -0.65}, "initial-state_part_in_r²SCAN_eV": 1.63, "final-state_part_in_r²SCAN_eV": -2.21}], "in_r²SCAN": {"bader_charge_without_and_with_the_hole_e": [-0.72, -0.05], "species'_gain_of_bader_electrons_with_the_hole": 0.32, "correction_for_the_hole's_images_already_included_eV": 3.07}}, {"line": "Cl 2p3/2", "atom": "Cl3", "which_is": "Cl, bonded to Si of the surface", "atoms_like_it_with_itself": 1, "bond_lengths_ang": {"surface Si": [2.07]}, "height_over_the_clean_face's_outermost_heavy_atom_ang": 1.8, "binding_energy_eV": {"r²SCAN": 204.2, "HSE06": 204.15, "PBEsol": 204.21}, "shifts": [{"from": "free BCl3's Cl bonded to B", "eV": {"r²SCAN": -2.68, "HSE06": -2.75, "PBEsol": -2.66}, "initial-state_part_in_r²SCAN_eV": -0.76, "final-state_part_in_r²SCAN_eV": -1.92}], "in_r²SCAN": {"bader_charge_without_and_with_the_hole_e": [-0.78, -0.02], "species'_gain_of_bader_electrons_with_the_hole": 0.21, "correction_for_the_hole's_images_already_included_eV": 3.11}}, {"line": "Cl 2p3/2", "atom": "Cl4", "which_is": "Cl in BCl2, bonded to B", "atoms_like_it_with_itself": 1, "bond_lengths_ang": {"B": [1.75]}, "height_over_the_clean_face's_outermost_heavy_atom_ang": 2.2, "doubt": "Its energy was slow to settle, probably as electrons drifted into a level that the hole pulls down. So every functional's value may include some or all of that transfer, and a measured line may be split, or lie higher. ", "binding_energy_eV": {"r²SCAN": 205.65, "HSE06": 205.68, "PBEsol": 205.59}, "shifts": [{"from": "free BCl3's Cl bonded to B", "eV": {"r²SCAN": -1.23, "HSE06": -1.21, "PBEsol": -1.28}, "initial-state_part_in_r²SCAN_eV": 0.83, "final-state_part_in_r²SCAN_eV": -2.06}], "in_r²SCAN": {"bader_charge_without_and_with_the_hole_e": [-0.68, 0.0], "species'_gain_of_bader_electrons_with_the_hole": 0.36, "correction_for_the_hole's_images_already_included_eV": 3.11}}, {"line": "Si 2p3/2", "atom": "Si5", "which_is": "surface Si bonded to 3 C, and to Cl of the species", "atoms_like_it_with_itself": 2, "bond_lengths_ang": {"C": [1.76, 1.79, 1.88], "species Cl": [2.33]}, "height_over_the_clean_face's_outermost_heavy_atom_ang": -0.2, "binding_energy_eV": {"r²SCAN": 105.83, "HSE06": 105.93, "PBEsol": 105.83}, "shifts": [{"from": "the substrate's own line", "eV": {"r²SCAN": 0.3, "HSE06": 0.36, "PBEsol": 0.26}, "initial-state_part_in_r²SCAN_eV": 0.19, "final-state_part_in_r²SCAN_eV": 0.11}], "in_r²SCAN": {"bader_charge_without_and_with_the_hole_e": [2.74, 1.92], "range_of_the_like_atoms'_initial-state_shifts_from_this_one_eV": [0.0, 0.14], "correction_for_the_hole's_images_already_included_eV": 2.84}}, {"line": "C 1s", "atom": "C6", "which_is": "surface C bonded to 3 Si, and to B of the species", "atoms_like_it_with_itself": 1, "bond_lengths_ang": {"Si": [1.87, 1.92, 1.97], "species B": [1.52]}, "height_over_the_clean_face's_outermost_heavy_atom_ang": 0.1, "binding_energy_eV": {"r²SCAN": 288.86, "HSE06": 288.95, "PBEsol": 289.05}, "shifts": [{"from": "the substrate's own line", "eV": {"r²SCAN": 1.05, "HSE06": 1.06, "PBEsol": 0.95}, "initial-state_part_in_r²SCAN_eV": 0.84, "final-state_part_in_r²SCAN_eV": 0.21}], "in_r²SCAN": {"bader_charge_without_and_with_the_hole_e": [-2.65, -2.35], "correction_for_the_hole's_images_already_included_eV": 2.89}}], "agreement_of_the_functionals": {"shifts_whose_sign_they_agree_on": 6, "shifts_whose_sign_they_disagree_on": 0, "their_mean_span": "0.12 eV, or 8% of the shifts' mean size"}, "clean_face's_top_atoms'_binding_energies_in_r²SCAN_eV": ["C bonded to 3 Si, 0.0 Å deep: 287.25", "Si bonded to 3 C, 0.3 Å deep: 105.29", "Si bonded to 4 C, 1.5 Å deep: 105.42", "C bonded to 4 Si, 1.5 Å deep: 287.97"], "structure": {"about": "In Å, with z along the outward normal. The atoms with lines are numbered, and the rest of the species and the slab's nearest atoms follow.", "cell_ang": [[10.652, 0.0, 0.0], [0.0, 10.068, 0.0], [0.0, 0.0, 22.0]], "atoms": ["B1 0.00 0.00 0.00", "Cl2 0.13 -1.75 0.57", "Cl3 1.71 2.88 0.60", "Cl4 -1.22 0.81 0.95", "Si5 0.97 -2.71 -1.39", "C6 0.79 0.55 -1.17", "C 0.81 -4.45 -1.25", "C 2.58 -1.93 -1.37", "Si 2.47 -0.21 -1.49", "C -0.06 -1.97 -2.78", "Si 0.77 2.47 -1.20", "Si -0.08 -0.10 -2.81", "Si 1.70 -5.12 -2.72", "Si 3.51 -2.60 -2.79", "Si 0.84 -2.62 -4.34", "Si -0.77 -5.21 -1.49", "C -1.81 0.57 -2.79", "C 1.71 3.04 -2.74", "C -0.90 -6.94 -1.35", "Si -1.82 -2.59 -2.77", "C 0.84 0.55 -4.32", "C 3.49 0.58 -2.79", "Si -2.93 -0.18 -1.52", "C 3.47 -4.47 -2.80", "C 4.44 -6.93 -1.35", "C 0.84 -4.51 -4.33", "C -2.75 -1.90 -1.34", "C 2.62 -1.98 -4.35"]}, "run_times": ["the ground state of a slab in VASP, in PBEsol and then r²SCAN, with its answer to a field (116 atoms): 682 s on 16 vCPUs (AMD EPYC).", "the ground state of a slab in VASP, in PBEsol and then r²SCAN and then HSE06 (116 atoms): 553 s on 16 vCPUs (Intel Xeon).", "a core hole of a slab in VASP, in PBEsol and then r²SCAN, 6 runs (116 atoms): 272 to 539 s each on 16 vCPUs (AMD EPYC, Intel Xeon).", "a core hole of a slab in VASP, in PBEsol and then r²SCAN and then HSE06, 6 runs (116 atoms): 542 to 758 s each on 16 vCPUs (AMD EPYC, Intel Xeon)."]}